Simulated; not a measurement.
{"material": "amorphous Ge₇Se₆₂Te₃₁", "nominal_atomic_percent": {"Ge": 7.0, "Se": 62.0, "Te": 31.0}, "how_its_cells_were_made": "A learned potential (a NEP) cooled 6 melts of about 100 atoms (starting temperature 1200 K) at 0.7 K/ps, under 0.3 GPa, and another, PET-MAD, annealed them. VASP, in r²SCAN+rVV10 without spin, then relaxed each glass's atoms and volume at 0 K. The melts were cooled under a load, which was chosen to bring six trial glasses near their measured densities. So fast a quench leaves more disorder than a real glass has, and the composition may really crystallise or unmix.", "cells": 6, "density": {"method": "The volume that VASP's r²SCAN+rVV10 gave after the learned potential's quench.", "known_error": "It was about 4% under the measured density in 32 chalcogenide glasses and films.", "g_per_cm3": 4.82}, "thermal_conductivity": {"method": "Calculated by the harmonic theory of Allen and Feldman, in r²SCAN+rVV10 without spin, by our plane-wave PAW DFT code. That relaxed each cell's atoms again at its volume, to 0.003 eV/Å, and found its force constants by perturbation theory, at 300 eV and Γ. They were interpolated to 4×4×4 wavevectors, with the long-ranged forces of the Born charges. Those forces are left out in cells 1, 2, 4, 5 and 6, where the filled and empty levels at that k-point, which may be a defect's, lie within 0.5 eV, and the levels there are smeared by 0.05 eV. A mode's diffusivity sums its couplings to the others by the heat flux, and we gave that sum's delta function a Gaussian's standard deviation of 0.3 to 0.32 meV, which is four spacings of the lower half of the modes. The modes have Bose–Einstein statistics, and the structure is frozen at every temperature. Anharmonicity, the long free paths of sound waves, any electrons' heat and a film's interfaces are left out.", "known_error": "It usually reads low, and it failed its check on changes. For about 35 chalcogenide glasses and films at room temperature, it gave a median of about 0.75 of the measured value, and 0.6 to 1.15 for eight in ten. Most bulk selenides read about 0.7, as did Ge₂Sb₂Te₅, the best-measured film, while one laboratory's films and two Te-rich glasses mostly read high. It followed the changes among bulk Ge–Ga–Se glasses, but among like tellurides it did worse than assuming none. Other temperatures are unchecked, and many such glasses soften or crystallise below 600 K.", "numerical_tests": "In tests on about ten chalcogenide cells, another k-point moved the value at 300 K by up to 4%, and the recommended 500 eV by about 1% at most. Leaving out the Born charges' forces lowered it by 2 to 6%. VASP's force constants, with our own sum, gave 7% more in one cell. Twice the atoms moved GeSe₂'s by −1 ± 3%.", "at_300_k_w_per_m_k": 0.134, "its_standard_error_over_the_cells": 0.003, "by_cell_at_300_k_w_per_m_k": {"1": 0.124, "2": 0.132, "3": 0.133, "4": 0.14, "5": 0.131, "6": 0.144}, "thermal_diffusivity_at_300_k_mm2_per_s": 0.108, "by_temperature_w_per_m_k": {"100 K": 0.126, "150 K": 0.131, "200 K": 0.133, "250 K": 0.133, "300 K": 0.134, "400 K": 0.134, "500 K": 0.135, "600 K": 0.135}}, "minimum_thermal_conductivity": {"method": "Cahill and Pohl's formula, for comparison, with the speeds of sound from Voigt's averages of VASP's r²SCAN+rVV10 elastic constants. For those a learned potential proposed how the ions follow a strain.", "known_error": "It reads high. For about 35 chalcogenides, the value at 300 K was a median 1.3 times the measured one, and 1.1 to 2.1 for eight in ten. Such cells' Young's moduli average about 14% under the measured ones, so the speeds are probably a little low.", "longitudinal_and_transverse_speeds_km_per_s": [2.13, 1.15], "at_300_k_w_per_m_k": 0.24, "at_high_temperature_w_per_m_k": 0.24}, "thermodynamics": {"method": "Our harmonic sums over the same r²SCAN+rVV10 modes of our DFT code, at constant volume.", "known_error": "They weren't checked against measurements. They leave out anharmonicity, expansion, the glass transition and the configurational entropy.", "heat_capacity_j_per_g_k": {"100 K": 0.202, "150 K": 0.232, "200 K": 0.245, "250 K": 0.252, "300 K": 0.256, "400 K": 0.261, "500 K": 0.263, "600 K": 0.264}, "vibrational_entropy_at_300_k_j_per_k_and_mole_of_atoms": 46.0, "zero_point_energy_mev_per_atom": 22.3}, "vibrations": {"method": "Our sums over the same harmonic r²SCAN+rVV10 modes and Allen–Feldman diffusivities of our DFT code, with the cells pooled. A participation ratio is 1 where all atoms share a mode's energy equally.", "known_error": "They weren't checked against measurements. In four cells of various glasses, VASP's wavenumbers agreed within about 5 cm⁻¹ (root mean square). So small a cell describes the lowest band poorly, and overstates a localised mode's participation ratio.", "columns": ["per cent of the modes", "their mean diffusivity in mm²/s", "per cent of the conductivity at 300 K", "their mean participation ratio at Γ", "per cent of the infrared intensity at Γ, by the Born charges of cell 3"], "by_wavenumber_per_cm": {"0 to 20": [3.9, 0.382, 14.4, 0.41, 0.8], "20 to 40": [12.1, 0.252, 29.2, 0.47, 3.4], "40 to 60": [13.3, 0.181, 22.9, 0.47, 8.0], "60 to 80": [12.4, 0.128, 15.1, 0.42, 8.8], "80 to 100": [11.0, 0.09, 9.4, 0.38, 8.3], "100 to 120": [8.5, 0.062, 4.9, 0.28, 8.6], "120 to 140": [4.5, 0.029, 1.2, 0.15, 3.2], "140 to 160": [2.5, 0.012, 0.3, 0.06, 8.6], "160 to 180": [3.6, 0.013, 0.4, 0.07, 10.8], "180 to 200": [6.4, 0.013, 0.7, 0.08, 5.6], "200 to 220": [5.8, 0.012, 0.6, 0.09, 4.1], "220 to 240": [4.7, 0.005, 0.2, 0.05, 4.3], "240 to 260": [4.1, 0.007, 0.2, 0.06, 5.7], "260 to 280": [4.4, 0.008, 0.3, 0.07, 11.4], "280 to 300": [1.9, 0.006, 0.1, 0.06, 4.8], "300 to 320": [0.8, 0.003, 0.0, 0.05, 3.5]}}, "run_times": ["r²SCAN+rVV10 relaxation, perturbation theory and Allen–Feldman sums in our DFT code, 5 runs (100 atoms): 1,324 to 2,852 s each on 16 vCPUs (AMD EPYC).", "r²SCAN+rVV10 relaxation, perturbation theory with a field and Allen–Feldman sums in our DFT code (100 atoms): 3,520 s on 16 vCPUs (AMD EPYC)."]}